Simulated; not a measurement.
{"formula": "LaAlSi2", "space_group": "P-3m1", "property": "optical response and colour of a metal", "method": {"name": "r²SCAN", "program": "dft", "known_error": "In our tests on 21 metals, its reflectance near 633 nm missed the measured one by 4 percentage points in the median, but by 19 to 28 in copper, TiN and AuAl₂, and in an earlier test by 38 in VN."}, "notes": ["The spectrum is that of independent particles, without local fields or spin–orbit coupling. The free electrons' damping isn't calculated, but taken as 0.1 eV. The transitions between bands are smeared by 0.1 eV, and their lifetimes, which would smooth peaks and dips, are left out.", "A reflectance is a flat surface's at normal incidence, and the colour is that of its mirror reflection in daylight. They and ε are means over polarisations. The film is free-standing and has that mean ε, and the sunlight is AM1.5G. The sphere is far smaller than the wavelength, and a value for a range is a mean over photon energy. The dip is the lowest clear local minimum from 390 to 750 nm, and its place is only rough.", "r²SCAN misplaces the f levels of La, so the transitions from or to them are unreliable.", "The lowest plasmon is taken as the first energy at which ε₁ rises through zero with an ε₂ under 2, or under 5 if that zero is sharp. The strongest peak of energy loss can lie far higher. Over 8 eV ε₁ often grazes zero, so the plasmon can be many eV wide, and another zero could have counted. Its energy hasn't been tested against measurement."], "structure": {"cell": {"a": 4.173, "c": 11.534}, "sites": [["La", "2c", 0, 0, 0.1833], ["Al", "2d", "1/3", "2/3", 0.4196], ["Si", "2d", "1/3", "2/3", 0.0053], ["Si", "2d", "1/3", "2/3", 0.6409]], "relaxed_in": "r²SCAN", "starting_structure": "a measured one from the Crystallography Open Database"}, "values": {"unscreened_plasma_energy_of_free_electrons_eV": 3.78, "least_unscreened_plasma_energy_over_polarisations_eV": 1.53, "polarisation_of_plasmon_and_onset": "across c", "lowest_plasmon_eV": 14.45, "interband_onset_eV": null, "reflectance_percent": {"450 nm": 48, "550 nm": 43, "633 nm": 48, "650 nm": 49}, "permittivity_at_633_nm": {"ε1": 2.1, "ε2": 17}, "dip_in_reflectance": {"wavelength_nm": 540, "reflectance_percent": 43}, "interband_ε2": {"0.5 eV": 51, "0.75 eV": 18, "1 eV": 15, "1.25 eV": 14, "1.5 eV": 21, "2 eV": 16, "3 eV": 17, "5 eV": 9.3}, "colour_CIELAB": {"L*": 72, "a*": 5, "b*": -3, "C*": 6}, "sunlight_absorbed_by_an_opaque_piece_percent": 47, "daylight_through_a_10_nm_film_percent": 30, "width_of_hyperbolic_range_eV": 0.58, "absorption_of_a_small_sphere_in_water_um2_per_um3": {"400 to 700 nm": 12, "700 to 1350 nm": 6.6}, "mean_interband_ε2_from_800_to_2500_nm": 19}, "ground_state": {"method": "r²SCAN", "program": "dft", "energy_above_hull_meV_per_atom": 0, "magnetic_order": "none"}, "notes_on_the_results": {"notes": ["The free electrons' plasma energy is 3.78 eV (4.5 across c and 1.5 along c). The plasmon is given for light polarised across c, where the crystal conducts best. That polarisation's ε₁ first rises through zero at 1.38 eV, but with an ε₂ of 14 that is too damped to count as a plasmon. The lowest zero that is sharp, or has little loss, is the plasmon at 14.45 eV.", "Up to 8 eV, the mean ε₂ of the transitions between bands has local peaks of 22 at 1.6 eV and 20 at 3.2 eV. For light polarised across c, the ε₂ of the transitions between bands is already over 1 at 0.3 eV, the lowest energy that is looked at, so no onset is given. A clear window, in which it stays under 1 just above the plasmon, is looked for only where the plasmon lies under 5 eV.", "At 633 nm, by axis, ε is 3.1 + 13i across c and −0.01 + 26i along c. Depending on the polarisation, it reflects 43% across c and 58% along c, a contrast of 15 points.", "The absorption of a small sphere of it in water has no strong, clear peak between 0.5 and 5 eV, but rises to 50 μm² per μm³ by 5 eV. The sphere's plasmon needs ε₁ near −3.5 and a small ε₂.", "From 0.44 eV to 1.02 eV the crystal is hyperbolic: ε₁ is negative for one polarisation and positive for another, and in both larger in size than ε₂. The loss matters least at 0.72 eV, where ε is −50 + 27i across c and 31 + 12i along c. Its lower end is set by the negative ε₁, where ε is −129 + 133i across c. Its upper end is set by the negative ε₁, where ε is −14 + 15i across c."]}, "run_times": {"this_property": ["r²SCAN single point with independent-particle optics (8 atoms, 432 k-points, 74 empty bands): 17 min on 4 vCPUs (Intel Xeon)."]}}